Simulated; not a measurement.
{"formula": "CdZnTe2", "space_group": "Cm", "property": "point defect", "of": {"defect": "Cd vacancy", "site": ["Cd", "2a", 0.2414, 0, 0.9093]}, "method": {"name": "HSE06 supercell at one k-point, with the atoms held where r²SCAN+rVV10 left them after a search in PBEsol, and corrected for its size", "program": "VASP 6.6.1, with our DFT code for the band gap and the permittivities, and pydefect 0.10.1 for the correction", "known_error": "This sort of defect wasn't checked systematically, but donors' levels deeper than 0.1 eV were 0.3 eV from measured ones on average, and anion vacancies' 0.5 eV; it binds localised holes less deeply than our study in r²SCAN, by up to 2 eV in the widest gaps."}, "notes": ["Charges from +4 to −2 were calculated, in a supercell of 48 atoms whose images lie 10.6 Å apart. There, at one mean-value k-point, away from Γ, VASP relaxed 32 defect structures with PBEsol, and then, with r²SCAN+rVV10, the best at each charge that the defect held. A relaxation stops, often at its first step in the second functional, once it is predicted to gain under 4 meV more in the first or 8 meV in the second, and that gain is counted. One that runs out of steps may have up to 50 meV left. The size correction (after Kumagai and Oba) uses a static permittivity of 10.0 to 10.6 by axis. Of two sites it is on the one that is lowest at a charge of −2, by 0.00 eV in PBEsol. Its other charges were started only there, and on another site its levels may differ.", "Only the nearest neighbours are listed, so longer bonds may be left out.", "The remaining notes are on the crystal's structure and ground state.", "The gap in r²SCAN+rVV10 is typically 20 to 30% too narrow, by our tests.", "With spin–orbit coupling a gap in r²SCAN+rVV10 is usually too narrow, so it needn't be nearer the real one than the gap without."], "caution": "Some of these results are doubtful; see the notes after them.", "structure": {"cell": {"a": 16.469, "b": 4.433, "c": 7.714, "beta": 117.39}, "sites": [["Cd", "2a", 0, 0, 0], ["Cd", "2a", 0.2414, 0, 0.9093], ["Zn", "2a", 0.4921, 0, 0.4873], ["Zn", "2a", 0.7496, 0, 0.4172], ["Te", "2a", 0.0501, 0, 0.6985], ["Te", "2a", 0.3097, 0, 0.3185], ["Te", "2a", 0.5676, 0, 0.248], ["Te", "2a", 0.8088, 0, 0.7966]], "relaxed_in": "r²SCAN+rVV10", "starting_structure": "a calculated one from the Alexandria database"}, "values": {"host_band_gap_eV": 1.84, "stable_charges": null, "transition_levels": [{"charges": "+2/+1", "above_valence_band_eV": 0.16, "below_conduction_band_eV": 1.68}, {"charges": "+1/-1", "above_valence_band_eV": null, "below_conduction_band_eV": null}, {"charges": "-1/-2", "above_valence_band_eV": 0.65, "below_conduction_band_eV": 1.19}]}, "ground_state": {"method": "r²SCAN+rVV10", "program": "our DFT code", "energy_above_hull_meV_per_atom": 19, "magnetic_order": "none"}, "notes_on_the_results": {"notes": ["VASP then ran HSE06 on six of the defect's structures and on the perfect cell, with the atoms held. Those are the states that were stable in r²SCAN or might become so, and the hybrid hasn't tested any other charge. The valence-band top is the perfect cell's highest level, moved by r²SCAN's step from its k-point to the true top, and the gap of 1.8 eV is HSE06's by our DFT code. These values leave out spin–orbit coupling, which narrows the ground state's gap by 0.25 eV.", "At a charge of 0 it was run only without spin, between two states that have spin. So a lower state there may have been missed, and the level that skips it isn't settled.", "As the Fermi level rises through the gap, the defect's charge seems to go from +2 to +1, then −1, then −2. (+2/+1) lies 0.16 eV above the valence-band top and 1.68 eV below the conduction-band bottom. (+1/−1) isn't settled, and came out 0.20 eV above the valence-band top and 1.64 eV below the conduction-band bottom. It takes more than one electron at once (negative U), and there the charge 0 lies 0.16 eV higher. (−1/−2) lies 0.65 eV above the valence-band top and 1.19 eV below the conduction-band bottom.", "Counting from the valence-band top, the study from r²SCAN+rVV10's energies, in the same gap, has (0/−1) unsettled at 0.15 eV; (−1/−2) at 0.72 eV. That study's energy at a charge of −1 isn't plain r²SCAN's, whose self-interaction tends to spread a carrier. The trapped hole's energy is taken from its orbital, as calculated in the same structure without that carrier.", "At a charge of −2, its 4 nearest Te (at first 2.79 to 2.82 Å away) move about 0.3 Å inwards. At a charge of −1, with one unpaired electron and 58% of the atoms' spin on two Te, its 4 nearest Te (at first 2.79 to 2.82 Å away) move about 0.3 Å inwards. At a charge of +1, with one unpaired electron and 49% of the atoms' spin on two Te, one Te atom nearby moves 1.1 Å towards the site, and then has 1 Te at 2.79 Å and 2 Cd at 2.85 to 2.90 Å, while one other Te atom moves 0.7 Å towards the site. At a charge of +2, one Te atom nearby moves 2.0 Å towards the site, and then has 2 Te at 2.81 Å and 1 Cd at 3.04 Å.", "With self-interaction taken out, the study in r²SCAN traps a hole 0.72 eV from the valence-band top, at a charge of −1. Methods can differ by half an eV or more on such a carrier, even on one structure.", "At a charge of 0 or above, the vacancy's holes can bond the anions around it in many ways. So further starting structures brought those anions together, or moved one towards the empty site. The most promising new structures, if any, were also relaxed in r²SCAN+rVV10, and count where it finds them clearly lower. A still lower one isn't ruled out. That near the valence-band top, and at so high a charge, (+2/+1) may not lie in the gap at all, given the error of the correction for the cell's size.", "The remaining notes are on the crystal's structure and ground state.", "Another structure of this formula, one from the Materials Project in space group I-42d, lies 15 meV per atom below the crystal."]}, "run_times": {"this_property": ["Our DFT code, r²SCAN single point, 2 runs (8 atoms): 11 s (45 k-points) and 26 s (160 k-points) on 4 vCPUs (AMD EPYC).", "Our DFT code, r²SCAN single point with band energies, 2 runs (8 atoms, 45 k-points): 12 s (bands at 5 k-points) and 32 s (bands at 92 k-points) on 4 vCPUs (AMD EPYC).", "Our DFT code, HSE06 single point (8 atoms, 72 k-points): 2.5 min on 16 vCPUs (AMD EPYC).", "Our DFT code, r²SCAN single point with band energies (8 atoms, 80 k-points, bands at 4 k-points): 19 s on 4 vCPUs (AMD EPYC).", "Our DFT code, r²SCAN DFPT Γ-point phonons, permittivity and Born charges with their ground state (8 atoms, 96 k-points, 450-point k-mesh for the density and further k-points of its own for the field's response): 2.1 min on 16 vCPUs (AMD EPYC).", "pydefect, finite-size charge corrections, 39 runs: 2 to 3 s each on 4 vCPUs (AMD EPYC), summing to 1.8 min.", "Its runs, timed or not, include those on the perfect crystal, and the semilocal search for the defect's structures."]}}